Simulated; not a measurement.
{"formula": "Ba3SnTa2O9", "space_group": "P-3m1", "property": "dielectric response", "method": {"name": "r²SCAN perturbation theory, at 0 K", "program": "dft", "known_error": "In our tests against measurements, in r²SCAN, electronic permittivities over 5, in transition metals' compounds, were typically 16% too high (12 crystals)."}, "notes": ["The indices and the reflectance, at normal incidence, hold well below the gap and above the vibrations, and the polarisability is by Clausius and Mossotti's relation. A single permittivity is a mean over directions, and the single index and the reflectance follow from the mean electronic permittivity. The principal indices are listed lowest first, and the birefringence is their spread.", "Tensors have x along a and y in the plane of a and b, and a Born tensor is that of the atom at its site's listed position, with a row for each direction of the field. An element's sites are numbered in the structure's order.", "The listed frequencies are harmonic, at Γ and transverse, with each degenerate set given once, and a negative one is imaginary. Stability away from Γ wasn't calculated.", "The values leave out spin–orbit coupling.", "The remaining notes are on the crystal's structure and ground state.", "The gap in r²SCAN is typically 20 to 30% too narrow, by our tests."], "caution": "Some of these results are doubtful; see the notes after them.", "structure": {"cell": {"a": 5.918, "c": 7.633}, "sites": [["Ba", "1a", 0, 0, 0], ["Ba", "2d", "1/3", "2/3", 0.3136], ["Sn", "1b", 0, 0, 0.5], ["Ta", "2d", "1/3", "2/3", 0.8376], ["O", "3e", 0.5, 0, 0], ["O", "6i", 0.1759, 0.8241, 0.704]], "relaxed_in": "r²SCAN", "starting_structure": "a calculated one from the Alexandria database"}, "values": {"static_permittivity": null, "electronic_permittivity": 5.1, "ionic_permittivity": null, "refractive_index": 2.26, "principal_refractive_indices": [2.209, 2.281, 2.281], "birefringence": 0.072, "reflectance_below_the_gap": 0.149, "electronic_polarisability_Å3_per_formula_unit": 31.9, "static_permittivity_tensor": null, "electronic_permittivity_tensor": [[5.2, 0, 0], [0, 5.2, 0], [0, 0, 4.88]], "born_charges_e": [{"site": "Ba1", "mean": 2.7, "tensor": [[2.79, 0, 0], [0, 2.79, 0], [0, 0, 2.54]]}, {"site": "Ba2", "mean": 2.85, "tensor": [[2.93, 0, 0], [0, 2.93, 0], [0, 0, 2.7]]}, {"site": "Sn", "mean": 4.11, "tensor": [[3.35, 0, 0], [0, 3.35, 0], [0, 0, 5.64]]}, {"site": "Ta", "mean": 7.21, "tensor": [[7.5, 0, 0], [0, 7.5, 0], [0, 0, 6.63]]}, {"site": "O1", "mean": -3.08, "tensor": [[-1.97, 0, 0], [0, -4.15, -1.54], [0, -1.65, -3.11]]}, {"site": "O2", "mean": -2.95, "tensor": [[-3.67, 1.22, -2.13], [1.22, -2.27, 1.23], [-1.33, 0.77, -2.92]]}], "infrared_active_frequencies_cm-1": [-146, -39, 65, 73, 106, 108, 113, 171, 200, 253, 389, 399, 449, 482, 532, 793], "permittivity_that_each_adds": null, "other_optical_frequencies_cm-1": [-89, 57, 70, 72, 98, 188, 224, 238, 299, 372, 594, 790], "highest_polar_longitudinal_frequency_cm-1": 800}, "ground_state": {"method": "r²SCAN", "program": "dft", "energy_above_hull_meV_per_atom": 119, "magnetic_order": "none"}, "notes_on_the_results": {"notes": ["The static permittivity is too unsure to count as a result. A vibration at Γ is imaginary, at 146i cm⁻¹, so in r²SCAN the crystal would distort, unless zero-point motion or heat holds it. The ions' response holds only at a minimum. Moving the atoms along the vibration at 146i cm⁻¹ would lower the space group to Cm or C2, or further, depending on how its components are combined. From the electrons and the real vibrations alone, the static permittivity would be 122 in the plane of a and b and 23.0 along c, with a mean of 89.3. That leaves out a polar vibration that came out imaginary or at zero, so a real crystal's value may be far higher for a field along that vibration's dipole.", "The lowest optical vibration's kinetic energy is 99% O, and the highest one's 100% O.", "By site, the lowest vibration's kinetic energy is 80% O2 and 19% O1.", "The structure's symmetry forbids piezoelectricity."]}, "run_times": {"this_property": ["r²SCAN DFPT Γ-point phonons, permittivity and Born charges with their ground state (15 atoms, 100 k-points, further k-points of its own for the field's response): 56 s on 16 vCPUs (Intel Xeon)."]}}